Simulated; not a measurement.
{"formula": "CdBeSe2", "space_group": "Pna2_1", "property": "infrared spectrum", "method": {"name": "r²SCAN, from the harmonic vibrations at Γ and the Born charges", "program": "dft", "known_error": "In our tests of r²SCAN on 200 measured infrared and Raman lines of 41 crystals, half of the frequencies were within 1.6% and nine in ten within 7%, soft ones worst, but no intensity was compared with a measurement."}, "notes": ["By symmetry, the optical modes are 12A2, seen in Raman spectra alone; and 11A1 + 11B1 + 11B2, seen in both Raman and infrared spectra.", "Only a few kinds of bond are examined in naming a mode's motion, so it may also stretch others.", "The lines are at their harmonic, transverse frequencies. Stability away from Γ wasn't calculated. Intensities are areas, averaged over directions and for a mole of the formula as it's written. A relative one has the largest as 100, and is null where symmetry forbids the line. Brackets give the direction of the field that is absorbed. Only the main shares of the kinetic energy are given.", "The remaining notes are on the crystal's structure and ground state.", "The gap in r²SCAN is typically 20 to 30% too narrow, by our tests."], "caution": "Some of these results are doubtful; see the notes after them.", "structure": {"cell": {"a": 6.785, "b": 8.032, "c": 6.525}, "sites": [["Cd", "4a", 0.0887, 0.1227, 0], ["Be", "4a", 0.0719, 0.6258, 0.0014], ["Se", "4a", 0.0534, 0.5982, 0.6575], ["Se", "4a", 0.109, 0.1518, 0.5961]], "relaxed_in": "r²SCAN", "starting_structure": "a calculated one from the Alexandria database"}, "values": {"infrared_active_lines": 33, "strongest_line_cm-1": 420, "its_intensity_km_per_mol": 264, "total_intensity_km_per_mol": 1420, "highest_polar_longitudinal_frequency_cm-1": 517, "lines": [{"frequency_cm-1": 50, "symmetry": "A1 (∥ c)", "relative_intensity": 0, "raman_active": true, "kinetic_energy": "Cd 67%, Se 33%"}, {"frequency_cm-1": 51, "symmetry": "A2", "relative_intensity": null, "raman_active": true, "kinetic_energy": "Cd 60%, Se 39%"}, {"frequency_cm-1": 51, "symmetry": "B1 (∥ a)", "relative_intensity": 0, "raman_active": true, "kinetic_energy": "Cd 58%, Se 40%"}, {"frequency_cm-1": 60, "symmetry": "A1 (∥ c)", "relative_intensity": 0, "raman_active": true, "kinetic_energy": "Cd 66%, Se 33%"}, {"frequency_cm-1": 65, "symmetry": "A2", "relative_intensity": null, "raman_active": true, "kinetic_energy": "Cd 73%, Se 27%"}, {"frequency_cm-1": 70, "symmetry": "B2 (∥ b)", "relative_intensity": 0, "raman_active": true, "kinetic_energy": "Cd 69%, Se 30%"}, {"frequency_cm-1": 74, "symmetry": "B1 (∥ a)", "relative_intensity": 0, "raman_active": true, "kinetic_energy": "Cd 64%, Se 34%"}, {"frequency_cm-1": 78, "symmetry": "B2 (∥ b)", "relative_intensity": 0, "raman_active": true, "kinetic_energy": "Cd 77%, Se 22%"}, {"frequency_cm-1": 79, "symmetry": "A2", "relative_intensity": null, "raman_active": true, "kinetic_energy": "Cd 69%, Se 30%"}, {"frequency_cm-1": 107, "symmetry": "B1 (∥ a)", "relative_intensity": 9, "raman_active": true, "kinetic_energy": "Se 53%, Cd 41%"}, {"frequency_cm-1": 109, "symmetry": "A1 (∥ c)", "relative_intensity": 6, "raman_active": true, "kinetic_energy": "Se 70%, Cd 23%"}, {"frequency_cm-1": 121, "symmetry": "A1 (∥ c)", "relative_intensity": 8, "raman_active": true, "kinetic_energy": "Se 68%, Cd 27%"}, {"frequency_cm-1": 122, "symmetry": "A2", "relative_intensity": null, "raman_active": true, "kinetic_energy": "Se 89%"}, {"frequency_cm-1": 124, "symmetry": "B2 (∥ b)", "relative_intensity": 12, "raman_active": true, "kinetic_energy": "Se 55%, Cd 40%"}, {"frequency_cm-1": 145, "symmetry": "A2", "relative_intensity": null, "raman_active": true, "kinetic_energy": "Se 76%, Cd 21%"}, {"frequency_cm-1": 146, "symmetry": "B1 (∥ a)", "relative_intensity": 0, "raman_active": true, "kinetic_energy": "Se 82%"}, {"frequency_cm-1": 164, "symmetry": "A2", "relative_intensity": null, "raman_active": true, "kinetic_energy": "Se 82%, Cd 17%"}, {"frequency_cm-1": 164, "symmetry": "B2 (∥ b)", "relative_intensity": 3, "raman_active": true, "kinetic_energy": "Se 91%"}, {"frequency_cm-1": 172, "symmetry": "A1 (∥ c)", "relative_intensity": 0, "raman_active": true, "kinetic_energy": "Se 82%, Cd 17%"}, {"frequency_cm-1": 173, "symmetry": "B1 (∥ a)", "relative_intensity": 0, "raman_active": true, "kinetic_energy": "Se 72%, Cd 28%"}, {"frequency_cm-1": 180, "symmetry": "B2 (∥ b)", "relative_intensity": 11, "raman_active": true, "kinetic_energy": "Se 76%, Cd 24%"}, {"frequency_cm-1": 181, "symmetry": "A1 (∥ c)", "relative_intensity": 1, "raman_active": true, "kinetic_energy": "Se 86%"}, {"frequency_cm-1": 182, "symmetry": "A1 (∥ c)", "relative_intensity": 0, "raman_active": true, "kinetic_energy": "Se 71%, Cd 29%"}, {"frequency_cm-1": 183, "symmetry": "B1 (∥ a)", "relative_intensity": 5, "raman_active": true, "kinetic_energy": "Se 68%, Cd 32%"}, {"frequency_cm-1": 188, "symmetry": "A2", "relative_intensity": null, "raman_active": true, "kinetic_energy": "Se 86%"}, {"frequency_cm-1": 189, "symmetry": "B1 (∥ a)", "relative_intensity": 9, "raman_active": true, "kinetic_energy": "Se 86%"}, {"frequency_cm-1": 190, "symmetry": "A2", "relative_intensity": null, "raman_active": true, "kinetic_energy": "Se 77%, Cd 23%"}, {"frequency_cm-1": 191, "symmetry": "A1 (∥ c)", "relative_intensity": 14, "raman_active": true, "kinetic_energy": "Se 81%, Cd 17%"}, {"frequency_cm-1": 195, "symmetry": "B2 (∥ b)", "relative_intensity": 2, "raman_active": true, "kinetic_energy": "Se 80%, Cd 19%"}, {"frequency_cm-1": 197, "symmetry": "B2 (∥ b)", "relative_intensity": 0, "raman_active": true, "kinetic_energy": "Se 89%"}, {"frequency_cm-1": 199, "symmetry": "A2", "relative_intensity": null, "raman_active": true, "kinetic_energy": "Se 81%, Cd 19%"}, {"frequency_cm-1": 201, "symmetry": "B2 (∥ b)", "relative_intensity": 0, "raman_active": true, "kinetic_energy": "Se 90%"}, {"frequency_cm-1": 206, "symmetry": "B1 (∥ a)", "relative_intensity": 2, "raman_active": true, "kinetic_energy": "Se 92%"}, {"frequency_cm-1": 418, "symmetry": "B2 (∥ b)", "relative_intensity": 12, "raman_active": true, "kinetic_energy": "Be 94%", "motion": "stretches Be–Se"}, {"frequency_cm-1": 420, "symmetry": "B1 (∥ a)", "relative_intensity": 100, "raman_active": true, "kinetic_energy": "Be 90%", "motion": "stretches Be–Se"}, {"frequency_cm-1": 433, "symmetry": "A1 (∥ c)", "relative_intensity": 5, "raman_active": true, "kinetic_energy": "Be 93%", "motion": "stretches Be–Se"}, {"frequency_cm-1": 437, "symmetry": "A1 (∥ c)", "relative_intensity": 72, "raman_active": true, "kinetic_energy": "Be 92%", "motion": "stretches Be–Se"}, {"frequency_cm-1": 444, "symmetry": "A2", "relative_intensity": null, "raman_active": true, "kinetic_energy": "Be 92%", "motion": "stretches Be–Se"}, {"frequency_cm-1": 449, "symmetry": "A2", "relative_intensity": null, "raman_active": true, "kinetic_energy": "Be 95%", "motion": "stretches Be–Se"}, {"frequency_cm-1": 456, "symmetry": "B2 (∥ b)", "relative_intensity": 40, "raman_active": true, "kinetic_energy": "Be 97%", "motion": "stretches Be–Se"}, {"frequency_cm-1": 461, "symmetry": "A1 (∥ c)", "relative_intensity": 84, "raman_active": true, "kinetic_energy": "Be 96%", "motion": "stretches Be–Se"}, {"frequency_cm-1": 462, "symmetry": "B1 (∥ a)", "relative_intensity": 33, "raman_active": true, "kinetic_energy": "Be 95%", "motion": "stretches Be–Se"}, {"frequency_cm-1": 489, "symmetry": "A2", "relative_intensity": null, "raman_active": true, "kinetic_energy": "Be 97%", "motion": "stretches Be–Se"}, {"frequency_cm-1": 489, "symmetry": "B2 (∥ b)", "relative_intensity": 88, "raman_active": true, "kinetic_energy": "Be 96%", "motion": "stretches Be–Se"}, {"frequency_cm-1": 500, "symmetry": "B1 (∥ a)", "relative_intensity": 20, "raman_active": true, "kinetic_energy": "Be 96%", "motion": "stretches Be–Se"}]}, "ground_state": {"method": "r²SCAN", "program": "dft", "energy_above_hull_meV_per_atom": 26, "magnetic_order": "none"}, "notes_on_the_results": {"notes": ["The second strongest line, at 489 cm⁻¹, is 88% as strong as the strongest, so a small error could make them change places.", "The Born charges, as means over directions and each element's atoms, are 2.18 for Cd, 1.75 for Be and −1.97 for Se."]}, "run_times": {"this_property": ["r²SCAN DFPT Γ-point phonons, permittivity and Born charges with their ground state (16 atoms, 48 k-points, further k-points of its own for the field's response): 2.9 min on 16 vCPUs (AMD EPYC)."]}}